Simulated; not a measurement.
{"formula": "La4Pd3Zn", "space_group": "Pmm2", "property": "optical response and colour of a metal", "method": {"name": "r²SCAN", "program": "dft", "known_error": "In our tests on 21 metals, its reflectance near 633 nm missed the measured one by 4 percentage points in the median, but by 19 to 28 in copper, TiN and AuAl₂, and in an earlier test by 38 in VN."}, "notes": ["The spectrum is that of independent particles, without local fields or spin–orbit coupling. The free electrons' damping isn't calculated, but taken as 0.1 eV. The transitions between bands are smeared by 0.1 eV, and their lifetimes, which would smooth peaks and dips, are left out.", "A reflectance is a flat surface's at normal incidence, and the colour is that of its mirror reflection in daylight. They and ε are means over polarisations. The film is free-standing and has that mean ε, and the sunlight is AM1.5G. The sphere is far smaller than the wavelength, and a value for a range is a mean over photon energy. The dip is the lowest clear local minimum from 390 to 750 nm, and its place is only rough.", "r²SCAN misplaces the f levels of La, so the transitions from or to them are unreliable.", "The lowest plasmon is taken as the first energy at which ε₁ rises through zero with an ε₂ under 2, or under 5 if that zero is sharp. The strongest peak of energy loss can lie far higher. Over 8 eV ε₁ often grazes zero, so the plasmon can be many eV wide, and another zero could have counted. Its energy hasn't been tested against measurement."], "values": {"unscreened_plasma_energy_of_free_electrons_eV": 3.32, "least_unscreened_plasma_energy_over_polarisations_eV": 2.62, "polarisation_of_plasmon_and_onset": "along b", "lowest_plasmon_eV": 11.06, "interband_onset_eV": null, "reflectance_percent": {"450 nm": 43, "550 nm": 49, "633 nm": 54, "650 nm": 54}, "permittivity_at_633_nm": {"ε1": -3.5, "ε2": 15}, "dip_in_reflectance": {"wavelength_nm": 400, "reflectance_percent": 41}, "interband_ε2": {"0.5 eV": 74, "0.75 eV": 49, "1 eV": 32, "1.25 eV": 21, "1.5 eV": 19, "2 eV": 14, "3 eV": 10, "5 eV": 6.2}, "plasmonic_quality_−ε1/ε2_at_633_nm": 0.24, "colour_CIELAB": {"L*": 76, "a*": 3, "b*": 7, "C*": 8}, "sunlight_absorbed_by_an_opaque_piece_percent": 42, "daylight_through_a_10_nm_film_percent": 35, "width_of_hyperbolic_range_eV": 0.0, "absorption_of_a_small_sphere_in_water_um2_per_um3": {"400 to 700 nm": 22, "700 to 1350 nm": 6.8}, "mean_interband_ε2_from_800_to_2500_nm": 36}, "structure": {"cell": {"a": 3.989, "b": 4.671, "c": 11.234}, "sites": [["La", "1a", 0, 0, 0], ["La", "1b", 0, 0.5, 0.281], ["La", "1c", 0.5, 0, 0.5065], ["La", "1d", 0.5, 0.5, 0.7677], ["Pd", "1a", 0, 0, 0.7224], ["Pd", "1b", 0, 0.5, 0.5507], ["Pd", "1c", 0.5, 0, 0.2106], ["Zn", "1d", 0.5, 0.5, 0.0661]], "relaxed_in": "r²SCAN", "starting_structure": "a calculated one from the Alexandria database"}, "ground_state": {"method": "r²SCAN", "program": "dft", "energy_above_hull_meV_per_atom": 15, "magnetic_order": "none"}, "notes_on_the_results": {"notes": ["The free electrons' plasma energy is 3.32 eV (3.3 along a, 3.9 along b and 2.6 along c). The plasmon is given for light polarised along b, where the crystal conducts best. That polarisation's ε₁ first rises through zero at 2.33 eV, but with an ε₂ of 9.8 that is too damped to count as a plasmon. The lowest zero that is sharp, or has little loss, is the plasmon at 11.06 eV.", "For light polarised along b, the ε₂ of the transitions between bands is already over 1 at 0.3 eV, the lowest energy that is looked at, so no onset is given. A clear window, in which it stays under 1 just above the plasmon, is looked for only where the plasmon lies under 5 eV.", "At 633 nm, depending on the polarisation, it reflects 55% along a, 49% along b and 57% along c, a contrast of 9 points by the unrounded values.", "The absorption of a small sphere of it in water has no strong, clear peak between 0.5 and 5 eV, but rises to 82 μm² per μm³ by 5 eV. The sphere's plasmon needs ε₁ near −3.5 and a small ε₂.", "From 2.34 eV to 4.10 eV, ε₁ is negative for one polarisation and positive for another. But to count as hyperbolic it has to be larger in size than ε₂ in both, and no such range is 0.05 eV wide. Within that stretch it comes nearest at 3.48 eV, where ε is −0.47 + 9.9i along a, 2.1 + 9.4i along b and −1.3 + 10i along c."]}, "run_times": {"this_property": ["r²SCAN single point with independent-particle optics (8 atoms, 288 k-points, 121 empty bands): 70 min on 4 vCPUs (AMD EPYC)."]}}